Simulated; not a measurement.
{"formula": "La3FeAlS7", "space_group": "P6_3", "property": "a calculation that gave no result", "of": {"calculation": "a slab", "settings": {"faces": 3, "most_electrons": 3000, "hybrid_electrons": 1200, "states": true, "thickness": 12, "hybrid": true}, "face": "(1 1 -2 1)"}, "method": {"name": "a slab, for the crystal as relaxed in r²SCAN", "program": "dft"}, "notes": ["The remaining notes are on the crystal's structure and ground state.", "r²SCAN can choose the wrong magnetic order, or give one to a crystal that really has none."], "caution": "The crystal's structure or ground state is in some doubt; see the notes after the results.", "structure": {"cell": {"a": 10.193, "c": 6.088}, "sites": [["La", "6c", 0.1406, 0.3738, 0], ["Fe", "2a", 0, 0, 0.2927], ["Al", "2b", "1/3", "2/3", 0.4209], ["S", "2b", "1/3", "2/3", 0.7849], ["S", "6c", 0.0871, 0.2284, 0.5481], ["S", "6c", 0.1014, 0.5815, 0.2764]], "relaxed_in": "r²SCAN", "starting_structure": "a calculated one from the Materials Project"}, "ground_state": {"method": "r²SCAN", "program": "dft", "energy_above_hull_meV_per_atom": 0, "magnetic_order": "antiferromagnetic", "kind_of_order_is_decided_in_this_method": false}, "notes_on_the_results": {"notes": ["The slab of (1 1 -2 1) gave no values. A run needed more time or memory than it was given.", "The remaining notes are on the crystal's structure and ground state.", "The magnetic order is undecided, since the states that were compared may fill their orbitals differently.", "A distortion to a lower symmetry strains the crystal by up to 0.6% and shifts atoms by up to 0.04 Å, which is averaged out in the structure that is given.", "Without a U, the gap in r²SCAN of a compound with moments on an open d shell can be several times too narrow."]}, "run_times": {"this_calculation": ["The learned potential PET-OMat, first guess at the structure, which DFT may not use (48 atoms): 12 s on 4 vCPUs (AMD EPYC).", "The learned potential PET-OMat, screening and relaxations of candidate slabs, 6 runs: from 8 s (at most 96 atoms) to 9.4 min (at most 200 atoms, 7 faces) on 16 vCPUs (AMD EPYC), summing to 21 min.", "r²SCAN single point, 3 runs (spin-polarised): from 6.3 min (48 atoms, 264 k-points) to 20 min (240 atoms, 4 k-points, cell with vacuum) on 32 vCPUs, summing to 43 min.", "r²SCAN single point, 11 runs (spin-polarised): from 66 s (48 atoms, 6 k-points, cell with vacuum) to 17 min (144 atoms, 10 k-points, cell with vacuum) on 16 vCPUs (AMD EPYC), summing to 59 min.", "r²SCAN single point, out of memory (240 atoms, 16 k-points, spin-polarised, cell with vacuum): 21 s on 16 vCPUs (AMD EPYC).", "r²SCAN relaxation in a fixed cell, 3 runs (spin-polarised, cell with vacuum): from 3.8 min (48 atoms, 12 k-points, 7 steps) to 14 min (96 atoms, 8 k-points, 9 steps) on 16 vCPUs (AMD EPYC), summing to 28 min.", "r²SCAN relaxation in a fixed cell (144 atoms, 8 k-points, spin-polarised, cell with vacuum, 6 steps): 14 min on 32 vCPUs (AMD EPYC).", "r²SCAN single point with band energies, 4 runs (spin-polarised): from 19 s (24 atoms, 12 k-points, bands at 1 k-point) to 28 min (144 atoms, 10 k-points, bands at 17 k-points, cell with vacuum) on 16 vCPUs (AMD EPYC), summing to 38 min.", "HSE06 single point with band energies (24 atoms, 12 k-points, bands at 2 k-points, spin-polarised): 3.3 min on 16 vCPUs (AMD EPYC).", "HSE06 single point (48 atoms, 6 k-points, spin-polarised, cell with vacuum): 9.7 min on 16 vCPUs (AMD EPYC).", "HSE06 single point (96 atoms, 3 k-points, spin-polarised, cell with vacuum): 19 min on 32 vCPUs (Intel Xeon).", "Together these used 83 vCPU-hours."]}}